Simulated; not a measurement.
{"formula": "Ba6SbAs2P", "space_group": "P2_1/c", "property": "effective masses", "method": {"name": "r²SCAN+rVV10 without spin–orbit coupling or phonons, as the bare bands' conductivity masses, averaged over each edge's carriers at 300 K", "program": "The DFT code and BoltzTraP2 26.3.1", "known_error": "In our tests against HSE06 with spin–orbit coupling, r²SCAN's mean masses were 8% off for the electrons of 12 semiconductors and 13% off for the holes of nine, which were mostly too light."}, "notes": ["A carrier's mass is the harmonic mean over directions.", "The distance to the next band is the least at one k-point, among the states within 0.1 eV of the edge.", "Spin–orbit coupling on its heavy atoms can change the masses markedly.", "The remaining notes are on the crystal's structure and ground state.", "Without spin–orbit coupling, a narrow gap in r²SCAN+rVV10 of a compound of Sb, Te, Hg or Tl can be too wide as well as too narrow."], "structure": {"cell": {"a": 8.301, "b": 8.781, "c": 13.963, "beta": 123.76}, "sites": [["Ba", "4e", 0.1312, 0.1635, 0.4525], ["Ba", "4e", 0.2125, 0.7028, 0.3936], ["Ba", "4e", 0.4184, 0.1034, 0.2604], ["Sb", "2a", 0, 0, 0], ["As", "4e", 0.2086, 0.0659, 0.7257], ["P", "2d", 0.5, 0, 0.5]], "relaxed_in": "r²SCAN+rVV10", "starting_structure": "a calculated one from the Alexandria database"}, "values": {"electron_mass_mₑ": 0.29, "electron_masses_by_direction_mₑ": {"at 15° from c": 0.23, "along b": 0.32, "at 15° from the normal to the bc plane": 0.34}, "electron_density_of_states_mass_mₑ": 0.28, "effective_density_of_conduction_states_at_300_K_per_cm3": 3.7e+18, "conduction_bottom_at": "Γ", "distance_to_the_next_conduction_band_eV": 0.52, "hole_mass_mₑ": 2.7, "hole_masses_by_direction_mₑ": {"along b": 2.0, "along a": 2.2, "normal to the ab plane": 7.7}, "hole_density_of_states_mass_mₑ": 2.5, "effective_density_of_valence_states_at_300_K_per_cm3": 1e+20, "valence_top_at": "Γ", "distance_to_the_next_valence_band_eV": 0.0}, "ground_state": {"method": "r²SCAN+rVV10", "program": "dft", "energy_above_hull_meV_per_atom": 97, "magnetic_order": "none"}, "run_times": {"this_property": ["r²SCAN+rVV10 single point with band energies, 6 runs (20 atoms, 12 k-points): from 16 s (bands at 25 k-points) to 98 s (bands at 320 k-points) on 16 vCPUs, summing to 5.8 min.", "BoltzTraP2, band interpolation and Boltzmann transport (20 atoms, 11 bands, 563 irreducible k-points): 10 s on 4 vCPUs (Intel Xeon).", "Together these used 93 vCPU-minutes."]}}